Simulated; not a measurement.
{"formula": "CaCoSi3", "space_group": "I4mm", "property": "plasma frequency and Fermi velocity", "method": {"name": "r²SCAN", "program": "The DFT code and BoltzTraP2 26.3.1", "known_error": "In our tests on 28 metals, its plasma frequencies missed the measured ones by 13% in the median and were mostly too high, most of all in the magnets Fe and FeSn, at 1.7 and 2.6 times the measured."}, "notes": ["BoltzTraP2 interpolated the bands from 264 irreducible k-points. The sums over the Fermi surface are at 300 K, without spin–orbit coupling. The plasma frequency is Drude's, unscreened. All electrons are taken to have one mean free path λ, which isn't calculated. Correlations that make electrons heavier are left out.", "The remaining notes are on the crystal's structure and ground state.", "r²SCAN puts the magnetic metals Cr, Fe and Co too low in energy beside many of their compounds, so one that has been made can seem unstable, most of all where that element is among its competing phases."], "values": {"plasma_frequency_eV": 3.99, "rms_fermi_velocity_1e5_m_per_s": 4.96, "resistivity_times_mean_free_path_1e-16_ohm_m2": 16.1, "lowest_plasma_frequency_eV": 3.71, "highest_plasma_frequency_eV": 4.5, "resistivity_times_mean_free_path_along_best_axis_1e-16_ohm_m2": 12.9, "resistivity_times_mean_free_path_along_worst_axis_1e-16_ohm_m2": 18.4}, "structure": {"cell": {"a": 4.021, "c": 9.707}, "sites": [["Ca", "2a", 0, 0, 0], ["Co", "2a", 0, 0, 0.3498], ["Si", "2a", 0, 0, 0.5797], ["Si", "4b", 0, 0.5, 0.2474]], "relaxed_in": "r²SCAN", "starting_structure": "a calculated one from the Open Quantum Materials Database"}, "ground_state": {"method": "r²SCAN", "program": "dft", "energy_above_hull_meV_per_atom": 66, "magnetic_order": "none"}, "notes_on_the_results": {"notes": ["The plasma frequency is 3.71 eV in the ab plane and 4.50 along c, with a root mean square of 3.99. On their own k-mesh, these sums have 0.39 states per eV and atom at the Fermi level.", "The resistivity times λ is 18.4 × 10⁻¹⁶ Ω m² in the ab plane and 12.9 along c, with a harmonic mean of 16.1."]}, "run_times": {"this_property": ["r²SCAN single point with band energies, 3 runs (5 atoms, 576 k-points): from 7 s (bands at 100 k-points) to 11 s (bands at 320 k-points) on 4 vCPUs (AMD EPYC), summing to 28 s.", "BoltzTraP2, band interpolation and Boltzmann transport, 2 runs (5 atoms, 4 bands): 7 s (100 irreducible k-points) and 7 s (264 irreducible k-points) on 4 vCPUs (AMD EPYC).", "Together these used 2.8 vCPU-minutes."]}}